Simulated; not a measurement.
{"property": "adsorption energy", "adsorbate": "Ru(dmbd)(CO)3", "adsorbate_name": "tricarbonyl(2,3-dimethylbutadiene)ruthenium", "adsorbate_formula": "C9H10O3Ru", "surface": "Ru(0001), with a quarter layer of O in hcp hollows (2×2)", "series": ["Adsorption of compounds of Ru on Ru(0001), with a quarter layer of O in hcp hollows (2×2), changing the ligands", "Adsorption of Ru(dmbd)(CO)3 on metals with adsorbed O, changing the metal, with its usual cover of O", "Adsorption of Ru(dmbd)(CO)3 on the metals, nitrides and oxides that meet in selective deposition, changing the surface", "Adsorption of Ru(dmbd)(CO)3 on Ru(0001), changing how the surface is ended"], "definition": "The energy of the slab with one adsorbate, less those of the relaxed clean slab and the free adsorbate, so that a negative one means binding. It has no zero-point, thermal or spin–orbit term.", "method": "Plane-wave PAW DFT, with a dipole correction and Gaussian smearing of 0.2 eV, extrapolated to none. r²SCAN+rVV10 relaxed the slabs at a cutoff of 570 eV with a shifted 2×2 mesh, and their energies are single points with a shifted 3×3 mesh. rev-vdW-DF2 and vdW-DF2 each relaxed the lowest structure and its references again, with no search of its own (so a looser form may be lower in it) and with the slab scaled to its own lattice, at 510 eV (570 for vdW-DF2). The free adsorbate is in a box, at Γ with 0.01 eV of smearing, relaxed from a conformer that the learned potential OrbMol chose. The DFT code's cutoffs are the middle of a smooth edge, and its single points have its search for lower electronic states. The slab's runs have no spin, and that with the adsorbate was tested for a magnetic state.", "slab": "The slab was cut from the bulk crystal, with 4 atomic layers. The lowest 2 are held at the bulk's places. Its cell has 64 Ru and 4 O, and one adsorbate on one side, which is 0.99 per nm².", "search": "The learned potential PET-MAD with D3 and another learned potential proposed poses from 240 starts and 48 further moves. DFT took a few steps in 16 trials, and went on to relax 3. The search was for the whole molecule, and didn't look for its reactions, whose products may lie much lower. A further search with PET-MAD, from 80 more starts, let the molecule's ligands slip on its metal, and DFT's trials include its best whole poses. Starts were put in contact, so a barrier may lie between the gas and a structure here.", "known_errors": "This sort of face wasn't checked against measurements. On others r²SCAN+rVV10 mostly bound small adsorbates too strongly, with mean errors of 23% for atoms, radicals and CO on bare metals, 31% for other molecules there and 41% on bare conducting compounds. Against the RPA on its own structures, on Cu, Ru, Mo and TiN, r²SCAN+rVV10 bound molecules more strongly by 0.42 eV on average (44%, in 38 cases), and atoms and radicals by 0.45 eV (12%, in 17). rev-vdW-DF2 did so by 21% and 13%. In 70 random cases, two searches that were at least as thorough as this one differed by over 0.05 eV in five (by up to 1.2 eV, or about 50%), and in a sixth only one of them found a minimum with the molecule whole. So a lower structure is missed in a few per cent or more. In 25 cases, 1.3 to 2 times the area moved the energy by 0.02 eV on average (1%), and 0.19 at most. On ten metallic faces two more held layers moved CO's and O's energies by 0.06 eV on average (2%), and by 0.13 at most.", "adsorption_energy_eV": {"r²SCAN+rVV10": -3.73, "rev-vdW-DF2": -3.2, "vdW-DF2": -0.77}, "agreement": "The 3 functionals agree on the sign. They span 2.96 eV, or 79% of r²SCAN+rVV10's value.", "lower_product_from_another_start": {"about": "So in r²SCAN+rVV10 the whole adsorbate is at best metastable. The barrier to this wasn't calculated and may be high, and other products may lie lower.", "binding": "It is split into C8H10O2Ru (bonded to the surface's Ru) and CO (bonded to the surface's Ru). Within the adsorbate 1 Ru–C bond opened.", "energy_from_the_same_zero_eV": {"r²SCAN+rVV10": -3.83, "rev-vdW-DF2": -3.31, "vdW-DF2": -1.4}}, "log10_of_the_desorption_rate_per_s": {"about": "Only an estimate, which takes the binding energy for the barrier. Its prefactor of 1e16 per second is assumed, and could be off by two or three powers of ten. Each 0.1 eV of error in the energy is about another, and r²SCAN+rVV10 mostly binds too strongly, so the true rate is probably higher, and may lie outside the range. A reaction may come first.", "150 °C": {"r²SCAN+rVV10": -28, "range_over_the_functionals": [-28, 7]}, "300 °C": {"r²SCAN+rVV10": -17, "range_over_the_functionals": [-17, 9]}}, "in_r²SCAN+rVV10": {"geometry": {"about": "A bond here is a distance within 0.4 Å of the sum of two covalent radii, or 0.3 Å with H.", "binding": "Its Ru is bonded to 3 Ru of the surface; 3 of its C are each bonded to 3 Ru of the surface; 3 of its O are each bonded to 1 Ru of the surface.", "bonds_to_the_surface": {"adsorbate Ru (which had bonds to 7 C) to surface Ru (which had 1 O among its neighbours)": {"ang": [2.72, 2.72, 2.74], "bond_index_ICOBI": [0.2, 0.21, 0.16]}, "adsorbate C (which had bonds to 1 O and 1 Ru) to surface Ru": {"ang": [2.17, 2.17, 2.2], "bond_index_ICOBI": [0.31, 0.31, 0.29]}, "adsorbate C (which had bonds to 1 O and 1 Ru) to surface Ru (which had 1 O among its neighbours)": {"ang": [2.19, 2.19, 2.22, 2.22, 2.27, 2.27], "bond_index_ICOBI": [0.41, 0.41, 0.36, 0.36, 0.34, 0.33]}, "adsorbate O (which had bonds to 1 C) to surface Ru": {"ang": [2.14, 2.14, 2.16], "bond_index_ICOBI": [0.29, 0.29, 0.28]}}, "height_of_its_lowest_C_over_the_outermost_O_ang": 0.43, "its_most_changed_bonds_free_and_adsorbed_ang": {"C–O": [[1.146, 1.241], [1.147, 1.241], [1.144, 1.232]], "Ru–C": [[1.91, 1.999], [1.911, 1.999], [1.914, 1.949], [2.213, 2.224]], "C–C": [[1.438, 1.427], [1.438, 1.427], [1.425, 1.432], [1.499, 1.498]]}, "largest_move_in_the_slab_but_for_H_ang": {"O": 0.26}, "shortest_distance_to_its_periodic_images_ang": 5.62}, "parts_of_the_energy_eV": {"straining_the_slab": 0.93, "straining_the_adsorbate": 2.56, "between_its_periodic_images_without_the_slab": 0.0, "joining_the_two_in_those_shapes": -7.22}, "rVV10's_term_within_the_whole_eV": -1.23, "bader_charges_e": {"net_on_the_adsorbate's_atoms": -1.21, "at_its_closest_bonds_before_and_after": {"adsorbate Ru (which had bonds to 7 C)": [0.87, 0.81], "adsorbate O (which had bonds to 1 C)": [-1.2, -1.14], "surface Ru": [-0.01, 0.2], "adsorbate C (which had bonds to 1 O and 1 Ru)": [0.99, 0.44]}}, "dipole_of_the_free_adsorbate_debye": 3.46, "work_function_clean_and_covered_eV": [5.29, 4.19], "d_band_centre_of_the_clean_site_from_the_fermi_level_eV": {"Ru": -1.81}, "other_relaxed_structures": [{"binding": "2 of its C are each bonded to 3 Ru of the surface; 2 of its O are each bonded to 1 Ru of the surface.", "closest_bonds": ["adsorbate C (which had bonds to 1 O and 1 Ru) to surface Ru (which had 1 O among its neighbours), 2.12 Å", "adsorbate C (which had bonds to 1 O and 1 Ru) to surface Ru (which had 1 O among its neighbours), 2.12 Å"], "energy_from_the_same_zero_eV": -2.83}], "structure": {"about": "In Å, from the slab's nearest atom, with z along the outward normal.", "cell_ang": [[10.788, 0.0, 0.0], [-5.394, 9.343, 0.0], [0.0, 0.0, 28.0]], "adsorbate": ["Ru 0.03 -3.18 2.52", "C 1.25 -2.33 4.15", "C -0.12 -2.25 4.54", "C -0.80 -0.96 4.86", "C -0.85 -3.49 4.54", "C -2.31 -3.53 4.86", "C -0.11 -4.65 4.15", "H 1.75 -1.40 3.92", "H 1.89 -3.13 4.49", "H -0.17 -0.11 4.61", "H -1.75 -0.84 4.35", "H -1.00 -0.93 5.94", "H -2.88 -2.76 4.34", "H -2.43 -3.36 5.94", "H -2.73 -4.50 4.62", "H -0.67 -5.55 3.93", "H 0.90 -4.82 4.50", "C -0.01 -1.35 1.70", "O 0.03 -0.19 2.13", "C -1.57 -4.05 1.70", "O -2.56 -4.67 2.13", "C 1.59 -4.08 1.77", "O 2.60 -4.66 2.16"], "nearest_atoms_of_the_slab": ["Ru 0.00 0.00 0.00", "Ru -2.74 -4.74 0.00", "Ru 2.73 -4.73 0.01", "Ru -1.37 -2.37 0.31", "Ru 1.35 -2.38 0.27", "Ru 0.00 -4.71 0.27", "O 2.88 -1.49 1.28", "O 0.00 -6.49 1.28", "O -2.91 -1.48 1.31", "O 5.40 -6.28 1.20", "Ru 2.72 0.05 0.07", "Ru -1.42 -7.12 0.07", "Ru 1.42 -7.12 0.07", "Ru 4.14 -2.41 0.07", "Ru -4.15 -2.40 0.08", "Ru -2.73 0.05 0.08", "Ru 1.43 2.24 0.07", "Ru 3.97 -7.09 0.07", "Ru 5.39 -4.62 0.07", "Ru 0.00 -1.65 -1.98", "Ru -1.30 -3.91 -1.98", "Ru 1.30 -3.91 -1.98"]}}, "as_the_other_functionals_relaxed_it": {"rev-vdW-DF2": {"lattice_longer_by_percent": 0.5, "bond_from_its_Ru_to_Ru_ang": 2.73}, "vdW-DF2": {"lattice_longer_by_percent": 3.6, "binding": "Its Ru is bonded to 2 Ru of the surface; 3 of its C are each bonded to 3 Ru of the surface; 3 of its O are each bonded to 1 Ru of the surface.", "bond_from_its_Ru_to_Ru_ang": 2.85}}, "orbital_levels_from_the_vacuum_eV": {"about": "An empty level within 1.2 eV of the vacuum is left out.", "r²SCAN+rVV10": {"free_adsorbate": {"highest_filled": -5.77, "lowest_empty": -1.55}}}, "runs_below": "They are those on the slab with its adsorbate, and any that ran out of memory. The references' had like inputs, and are left out with their warnings. The first steps were stopped after six on purpose, which the DFT code can call a failure.", "run_times": ["relaxations with a learned potential, and not DFT (91 atoms): 60 s on one shared H100.", "search for poses with the learned potential PET-MAD-S 1.6.0 and D3, 2 runs (91 atoms): 1,303 to 1,488 s each on 16 vCPUs (AMD EPYC).", "r²SCAN+rVV10 first steps from several poses in the DFT code, 5 runs (91 atoms): 488 to 2,375 s each on 8 vCPUs (AMD EPYC, Intel Xeon).", "r²SCAN+rVV10 relaxation, 3 runs (91 atoms): 422 to 841 s each on 8 vCPUs (AMD EPYC).", "r²SCAN+rVV10 single point (91 atoms): 1,538 s on 16 vCPUs (AMD EPYC).", "r²SCAN+rVV10 single point, 2 runs (91 atoms): 507 to 514 s each on 8 vCPUs (AMD EPYC).", "rev-vdW-DF2 relaxation, 2 runs (91 atoms): 254 to 590 s each on 8 vCPUs (AMD EPYC).", "rev-vdW-DF2 single point, 2 runs (91 atoms): 117 to 152 s each on 8 vCPUs (AMD EPYC).", "vdW-DF2 relaxation, 2 runs (91 atoms): 456 to 618 s each on 8 vCPUs (AMD EPYC).", "vdW-DF2 single point, 2 runs (91 atoms): 137 to 138 s each on 8 vCPUs (AMD EPYC)."]}